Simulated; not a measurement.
{"formula": "CaS", "space_group": "Fm-3m", "property": "relaxed structure and ground state", "method": {"name": "LDA", "program": "dft", "in_general": "The crystal is relaxed with density functional theory in a plane-wave PAW code, using LDA, the local density approximation, with spin. DFT starts from a learned potential's guess (PET-MAD or PET-OMat) where that lies near the starting structure, and from the starting structure too where the guess goes far. A few collinear magnetic orders are tried wherever a moment survives, and the relaxation keeps the starting symmetry unless such an order lowers it. All this is at 0 K, for perfectly ordered crystals, without zero-point energy, spin–orbit coupling, a Hubbard U or long-range dispersion forces.", "caveats": ["Its PAW files were made for PBE, and in tests two programs' LDA formation energies typically differed by 0.01 eV per atom, and by 0.02 in oxides."]}, "values": {"volume_Å3_per_atom": 21.54, "density_g_per_cm3": 2.78, "formation_energy_eV_per_atom": -2.302, "band_gap_eV": 1.97, "least_direct_gap_eV": 2.84, "magnetic_order": "none"}, "structure": {"cell": {"a": 5.564}, "sites": [["Ca", "4a", 0, 0, 0], ["S", "4b", 0.5, 0.5, 0.5]], "relaxed_in": "LDA", "starting_structure": "a measured one from the Crystallography Open Database", "before_relaxation": {"space_group": "Fm-3m", "cell": {"a": 5.69}, "sites": [["Ca", "4a", 0, 0, 0], ["S", "4b", 0.5, 0.5, 0.5]]}}, "measured": ["Measured at an unlisted temperature: a = 5.690 Å (Wyckoff, Crystal Structures, volume 1, 1963; COD 9008606). The relaxed volume is 6.5% smaller."], "notes_on_the_results": {"notes": ["Relaxed CaS: space group Fm-3m, 2 atoms in the primitive cell, 21.54 Å³ per atom, 2.78 g/cm³", "Neighbours: Ca has 6 S at 2.78 Å [CaS₆ octahedron]. S has 6 Ca at 2.78 Å. The shortest Ca–Ca distance is 3.93 Å.", "Formation energy: −2.302 eV per atom, from fcc Ca (space group Fm-3m) and orthorhombic S₈ (space group Fddd).", "Magnetism: no moments survive from a start with parallel spins.", "Band gap (LDA): 1.97 eV, indirect, from Γ to X. The least direct gap is 2.84 eV, at X."]}, "run_times": {"this_calculation": ["LDA single point, 2 runs (2 atoms): 1 s (6×6×6 k-mesh, spin-polarised) and 1 s (1,024 k-points) on 4 vCPUs (AMD EPYC).", "LDA relaxation (2 atoms, 6×6×6 k-mesh, 5 steps): 2 s on 4 vCPUs (AMD EPYC).", "LDA single point with band energies, 3 runs (2 atoms, 6×6×6 k-mesh): from 1 s (bands at 68 k-points) to 2 s (bands at 6 k-points) on 4 vCPUs (Intel Xeon), summing to 5 s.", "Together these used 36 vCPU-seconds."]}}